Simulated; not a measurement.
{"formula": "BaO", "space_group": "Fm-3m", "property": "point defect", "of": {"defect": "N on O's site"}, "method": {"name": "r²SCAN supercell at one k-point, searched from several starting structures in PBEsol, relaxed in VASP, given its energies by single points in our DFT code, corrected for its size, and set against HSE06's band edges", "program": "VASP 6.6.1 for the supercells' structures, with our DFT code for their energies, our DFT code for the band edges and the permittivity, and pydefect 0.10.1 for the correction", "known_error": "Twenty-four acceptors' levels were 0.26 eV from measured ones on average, and mostly too deep; formation energies were 0.5 eV off for Schottky and Frenkel pairs, nearly all in halides, and a like calculation of neutral oxygen vacancies was 0.8 eV off. All those tests but the oxygen vacancies' had VASP's energies for the supercells, and not our DFT code's. The cells weren't relaxed again in our DFT code, which would usually change the energies only slightly. A capture's relaxation and emission peak are more sensitive to that."}, "notes": ["The remaining notes are on the crystal's structure and ground state.", "The gap in r²SCAN is typically 20 to 30% too narrow, by our tests."], "caution": "Some of these results are doubtful; see the notes after them.", "structure": {"cell": {"a": 5.544}, "sites": [["Ba", "4a", 0, 0, 0], ["O", "4b", 0.5, 0.5, 0.5]], "relaxed_in": "r²SCAN", "starting_structure": "a measured one from the Crystallography Open Database"}, "values": {"host_band_gap_eV": 3.32, "stable_charges": null, "transition_levels": [{"charges": "+3/+1", "above_valence_band_eV": null, "below_conduction_band_eV": null}, {"charges": "+1/0", "above_valence_band_eV": null, "below_conduction_band_eV": null}, {"charges": "0/-1", "above_valence_band_eV": 2.18, "below_conduction_band_eV": 1.15}], "formation_energy_with_fermi_level_at_valence_band_top_eV": {"+3": -2.36, "+2": -1.01, "+1": null, "0": 1.2, "-1": 3.37}, "formation_energy_with_fermi_level_in_mid_gap_eV": 1.2, "growth_for_these_energies": {"favours_the_defect": "most", "chemical_potentials_from_elements_at_0_K_eV": {"N": -1.03, "O": -5.13}, "in_equilibrium_with": ["N₂ gas at 1000 K and 1 bar", "solid Ba₁₂N₇ from our own calculations"]}, "unpaired_electrons": {"+3": 2, "+1": 0, "0": 1, "-1": 0}, "capture_of_a_carrier": {"charge_before": -1, "captures": "hole", "zero_phonon_line_eV": 2.18, "relaxation_energy_eV": 0.75, "mean_phonon_energy_meV": 33, "huang_rhys_factor": 22.8, "classical_barrier_to_nonradiative_capture_eV": 0.67, "emission_peak_if_radiative_eV": 1.42, "emission_width_at_300_K_eV": 0.49}}, "ground_state": {"method": "r²SCAN", "program": "our DFT code", "energy_above_hull_meV_per_atom": 0, "magnetic_order": "none"}, "notes_on_the_results": {"notes": ["Charges from +3 to −1 were calculated, in a supercell of 54 atoms whose images lie 11.8 Å apart. There, at one mean-value k-point, away from Γ, VASP relaxed 16 defect structures with PBEsol, and then, with r²SCAN, the best at each charge that the defect held. A relaxation stops, often at its first step in the second functional, once it is predicted to gain under 4 meV more in the first or 8 meV in the second, and that gain is counted. One that runs out of steps may have up to 50 meV left. The size correction (after Kumagai and Oba) uses a static permittivity of 59.", "Aligned by the mean electrostatic potential, HSE06's valence-band top lies 0.71 eV below r²SCAN's, and its conduction-band bottom 0.29 eV above r²SCAN's, whose gap is 2.32 eV with the supercell's settings. Unless it is said below, a deep level stays put while those edges move, so its depth changes by that edge's shift.", "The formation energies and levels are from single points in our DFT code with r²SCAN, at the same k-point, on the structures that VASP relaxed: the perfect cell's and the defect's at charges of +3, +2, +1, 0 and −1. The elements' energies are our DFT code's too, as the chemical potentials are. The structures, the spins, the orbitals that decide which states count and the relaxation that follows a capture are VASP's. So are r²SCAN's own gap and band edges above, and the energy by which the perfect crystal traps a carrier, which therefore compares only roughly with the energies here.", "At a charge of −1, it has 6 Ba at 2.75 Å, where O had 6 Ba at 2.77 Å. At a charge of 0, with one unpaired electron and 80% of the atoms' spin on one N, it has 6 Ba at 2.74 to 2.88 Å, where O had 6 Ba at 2.77 Å. At a charge of +3, with two unpaired electrons and 89% of the atoms' spin on one N and one O, it has 1 O at 1.27 Å and 4 Ba at 2.81 to 2.89 Å, where O had 6 Ba at 2.77 Å (of which 2 Ba are now 3.21 to 3.24 Å away), and one O atom has moved 2.8 Å towards the defect's site.", "At a charge of −1 the defect can capture a hole from the valence-band top, which frees 2.18 eV. The atoms then move, by 3.2 amu^½ Å in mass-weighted distance, and give 0.75 eV to phonons, so the emission peaks at 1.42 eV. Of that relaxation, 0.45 eV is the correction for the cell's size, mostly for the ions' polarisation beyond it. The motion and its forces are only those within the cell. By the forces that set off that motion, the phonons' mean energy is 33 meV, and so the Huang–Rhys factor is 23. That makes the band 0.37 eV wide at half its height in the cold, and 0.49 eV at 300 K. The two states' parabolas cross 0.67 eV up, which is the classical barrier to capture without light. Any error in HSE06's gap passes into these energies. Stiff modes rule the phonons' mean energy, so the Huang–Rhys factor is a lower bound. The hole is taken from its band's edge, though by this method it first traps itself in this crystal, by 0.15 eV, which would lower the zero-phonon line by as much. In our tests in GaN, this method's emission peaks were 0.15 to 0.9 eV too low.", "The closed shell at a charge of +1 came out unstable beside a stable open one, from whose structure it wasn't started. So a lower form or spin of it may have been missed, and its energy and levels aren't settled.", "These numbers aren't settled, and are only for information. The charges that came out stable are +3, 0 and −1. With the Fermi level at the valence-band top, the formation energy came out at 0.92 eV at a charge of +1. Counted from the valence-band top, the runs put the level (+3/0) at 1.19 eV.", "N₂ and O₂ are taken as no richer than at 1000 K and 1 bar, and all else is at 0 K. With the Fermi level less than 0.79 eV above the valence-band top its energy is below zero, so it would form until it had pushed the Fermi level back.", "Its structure at a charge of +1 isn't described here, and may differ by bonds that are broken or made. No charge more positive than +3 was calculated, though it may reach one, so a level may be missing, and the formation energy too high. Each charge's spin was chosen in PBEsol, at a k-point that splits degenerate levels, so a higher one may be the true one. Only the nearest neighbours are listed, so longer bonds may be left out. HSE06 often makes so wide a gap too narrow, by a few tenths of an eV or, in the widest, by over 2 eV, so levels may lie further from one edge or both than is given, and one just inside the true gap may be missed. The edges' error also passes into the formation energies of charged states, and of those with a shallow or localised carrier."]}, "run_times": {"this_property": ["Our DFT code, r²SCAN single point, 7 runs: from 3 s (2 atoms, 6×6×6 k-mesh) to 93 s (54 atoms, 1 k-point, spin-polarised, charged cell) on 4 vCPUs (Intel Xeon), summing to 6.0 min.", "Our DFT code, HSE06 single point (2 atoms, 6×6×6 k-mesh): 3 s on 16 vCPUs (AMD EPYC).", "Our DFT code, r²SCAN single point with band energies (2 atoms, 432 k-points, bands at 4 k-points): 3 s on 4 vCPUs (Intel Xeon).", "Our DFT code, r²SCAN DFPT Γ-point phonons, permittivity and Born charges with their ground state (2 atoms, 7×7×7 k-mesh, further k-points of its own for the field's response): 7 s on 4 vCPUs (Intel Xeon).", "pydefect, finite-size charge corrections, 18 runs: 1 to 3 s each on 4 vCPUs (AMD EPYC), summing to 35 s.", "Its runs, timed or not, include those on the perfect crystal, and any on an element, but not those behind its hull of competing phases."]}}